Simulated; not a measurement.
{"formula": "SrSn2Te3", "space_group": "P-3m1", "property": "spin–orbit splittings at the band edges", "method": {"name": "r²SCAN with spin–orbit coupling", "program": "dft", "known_error": "In our tests on 11 semiconductors with no atom heavier than tellurium, r²SCAN's split-off energies were typically 5% under the measured ones (in Carrier and Wei, arXiv:cond-mat/0403409), while its gaps are usually too narrow, and its spin splittings have had only one test against measurement (Sakano et al., arXiv:1205.3005)."}, "notes": ["The bands, and so the gap, were made self-consistent with spin–orbit coupling, with no atom moved.", "The crystal has an inversion, which with time reversal keeps every level twofold, so no band's spins are split.", "The remaining notes are on the crystal's structure and ground state.", "Without spin–orbit coupling, a narrow gap in r²SCAN+rVV10 of a compound of Sb, Te, Hg or Tl can be too wide as well as too narrow.", "With spin–orbit coupling a gap in r²SCAN+rVV10 is usually too narrow, so it needn't be nearer the real one than the gap without."], "values": {"r²SCAN_gap_without_the_coupling_eV": 0.87, "r²SCAN_gap_with_the_coupling_eV": 0.67, "valence_top_at": "Γ", "conduction_bottom_at": "Γ", "valence_spin_splitting_meV": 0, "valence_spin_splitting_coefficient_α_eV_Å": 0, "conduction_split_off_energy_eV": 0.43, "conduction_spin_splitting_meV": 0, "conduction_spin_splitting_coefficient_α_eV_Å": 0}, "structure": {"cell": {"a": 4.564, "c": 11.264}, "sites": [["Sr", "1a", 0, 0, 0], ["Sn", "2d", "1/3", "2/3", 0.3404], ["Te", "1b", 0, 0, 0.5], ["Te", "2d", "1/3", "2/3", 0.8222]], "relaxed_in": "r²SCAN+rVV10", "starting_structure": "a calculated one from the Open Quantum Materials Database"}, "ground_state": {"method": "r²SCAN+rVV10", "program": "dft", "energy_above_hull_meV_per_atom": 48, "magnetic_order": "none"}, "notes_on_the_results": {"notes": ["Without the coupling, the conduction edge at Γ has three levels within 279 meV. With it, the second pair of levels there lies 400 meV higher than the first, and the third 586 meV higher. That fits one threefold level which the crystal field has split, with a split-off energy of 429 meV, though the levels' orbitals weren't examined.", "Without the coupling, the valence edge isn't a threefold level that lies clear of the other bands, so it gets no split-off energy.", "The remaining notes are on the crystal's structure and ground state.", "Another structure of this formula, one from Alexandria in space group Immm, lies 8 meV per atom below the crystal."]}, "run_times": {"this_property": ["r²SCAN single point, 2 runs (6 atoms): 5 s (50 k-points) and 10 s (243 k-points) on 4 vCPUs (AMD EPYC).", "r²SCAN single point with band energies, 2 runs (6 atoms, 144 k-points): 7 s (bands at 3 k-points) and 13 s (bands at 69 k-points) on 4 vCPUs (AMD EPYC).", "r²SCAN+SOC single point with band energies (6 atoms, 72 k-points, with a search for the band edges over many further k-points): 10 s on 16 vCPUs (AMD EPYC).", "Together these used 5.0 vCPU-minutes."]}}